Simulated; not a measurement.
{"defect": "F in place of N", "passivant": "H", "place": "6.2 Å into the GaN from interface 1, the Ga face, (0001), of GaN under Al₂O₃", "stack": "Al₂O₃ on GaN(0001)", "series": ["H beside F on the N site of GaN in a stack of Al₂O₃ on GaN(0001), by its depth at interface 1, the Ga face, (0001), of GaN under Al₂O₃"], "model": "The clean cell has 285 atoms and is 11.5 × 11.5 Å in the plane. It repeats 13 Å of GaN and 11 Å of amorphous Al₂O₃, with no vacuum. The cell is a periodic stack of 13 Å of GaN(0001), at its own r²SCAN lattice in the plane, and 11 Å of amorphous Al₂O₃, of about 3.2 g/cm³. The channel's two faces have 14 Ga–O, 12 N–Al, 3 N–H and 1 Ga–H bonds. The film has just enough oxygen to close every shell. The learned potentials NEP89 and PET-MAD melted the film and cooled it over about 110 ps, with restraints that kept the faces' chosen bonds, the layers and a small dipole, and hindered its crystallising. It was chosen from several such quenches for a clean gap and a weak field in the channel, in r²SCAN. r²SCAN made and undid 24 defects in it, to let it settle, and relaxed its atoms and its period. A real interface has many local structures, and this is only one model. The disorder of so small a cell leaves a built-in field of about 0.9 V/nm in the film, in HSE06, which shifts its levels with depth. The Al₂O₃ has partly ordered, following the crystal, with its O in five planes, so it is no true glass, though its band edges are taken as the glass's.", "method": "Plane-wave PAW DFT in our DFT code, with waves that fade out about a cutoff of 510 eV and end at 561, the one k-point (¼, ¼, ¼) and 0.01 eV of Gaussian smearing. The meta-GGA r²SCAN and the screened hybrid HSE06 each relaxed all the atoms, at a fixed lattice. The learned potential PET-MAD, which knows no charge, relaxed 48 starts of the bare defect and 86 with the passivant, and proposed their forms. Rough neutral single points, and then the relaxed states' orbitals, suggested which charges could be stable with the Fermi level between about -0.3 and 3.5 eV on HSE06's scale below. No charge past ±4 was tried, nor past ±2 in a cell that differs from the clean one only by an O atom or an added H. r²SCAN relaxed the likeliest forms, and any that were built by rule, with the charge +2, +1 or 0 when bare and +3, +2, +1 or 0 with the passivant. In each charge that the bare defect or the passivated one held, it also relaxed any new form among the lowest two that another learned potential found from those forms and 32 or more distortions. For the bare and the passivated defect that search had two rounds, whose starts and forms are counted together, repeats included. The second had more and other distortions, and handed up to twice as many forms to r²SCAN. HSE06 relaxed the lowest of them, and further starts. Each charge's lowest state was then solved again with a free spin and a search for lower electronic states. A charge counts only if it stays at the defect, and its periodic images are removed by this study's own solution of Komsa and Pasquarello's model for layered dielectrics. The single points are only of the charges that HSE06 holds. So small a cell can't show a shallow level. A layer's band edges are calculated apart, in the same functional on a k-mesh, and lined up by the potential at its inner atoms. They are the bulk material's, and lack a thin layer's confinement, though a monolayer's are those of the lone sheet. A crystal's have r²SCAN's shift from spin–orbit coupling, which nothing else has, and a glass's lie in the tails of its bands. No energy has vibrations or temperature.", "known_errors": "Against 10 measured activation energies of H₂'s reaction with dangling bonds and of the H's loss, with zero-point terms, HSE06 was 0.35 eV off on average (16% of their size). That missed our marks, but beat predicting no change between like cases. The others' mean misses were: HISS 0.36 eV (17%), r²SCAN 0.39 eV (18%). At the Si and Ge of a channel, its barriers counted from H₂ in the gas were on average 0.33 eV too low (21%), and its energies to free an H atom 0.48 eV too high (18%). Some of the measured barriers count from H₂ dissolved in the oxide, which could move that first error by 0.1 eV (6%) either way. Those are all in Si, SiGe, SiC or SiO₂, and no other material's, passivant's or step's energy was checked. r²SCAN's anharmonic X–H stretches were on average 2.6% from 12 measured ones, some of them on free surfaces. That failed our check, as it did no better between like cases than predicting no change. Against 10 measured levels of dangling bonds at Si and SiC under SiO₂, HSE06 was 0.58 eV off on average (28% of the gap). That failed our check, as it did no better between like cases than predicting no change. On Si its +1/0 levels were on average 0.31 eV too low (28%), and its 0/−1 levels 0.13 eV too high (12%). On SiC those of a C adatom over a second-layer C, which may not be the measured centre, were 2.01 eV too high (62%). On the hollow site, which was tried afterwards, its +1/0 level was 0.43 eV too low (13%), and its 0/−1 level 0.92 eV too high (28%). Against 46 measured levels of main-group defects in bulk crystals, placed in the middle of such stacks' channels, HSE06 gave a value for 43, and was 0.13 eV off on average (7% of the gap). That missed our marks, but beat predicting no change between like cases. Against 24 measured levels of transition metals placed likewise, HSE06 was 0.18 eV off on average (13% of the gap). That passed our check. Against 9 measured levels in insulators, which are less surely assigned, HSE06 gave a value for 7, and was 0.54 eV off on average (8% of the insulator's calculated gap), mostly too low. That missed our marks, but beat predicting no change between like cases. Against 36 measured valence offsets at insulators, HSE06 was 0.73 eV off on average (36% of their size), mostly too low. That missed our marks, but beat predicting no change between like cases. HSE06's isotropic hyperfine couplings were a median of 22% from 9 measured ones. That missed our marks, but beat predicting no change between like cases. This stack's HSE06 barrier for holes from GaN into amorphous Al₂O₃, at its (0001) face, is 0.65 eV (60%) under the median of 5 laboratories' measurements, which span 1.4 eV. This stack's HSE06 barrier for holes from GaN into amorphous Al₂O₃, at its (000-1) face, is 0.56 eV (28%) under one laboratory's measurement. This stack's HSE06 barrier for electrons from GaN into amorphous Al₂O₃, at its (0001) face, is 0.40 eV (18%) under one laboratory's measurement. A 4×4 k-mesh moved r²SCAN's formation energies of seven defects by up to 0.03 eV (about 1%) in a stack on Si that is 12 Å wide, and a Si vacancy's by 0.18 eV (about 5%) in one of 11 Å. The search for forms had one round unless the method says two, and it can miss a lower one, above all in a glass. After one round, a harder search put some charge over 0.1 eV lower in r²SCAN in 18 of 70 random defects, by 0.55 eV on average (19% of those formation energies) and up to 1.3. After two, a third round did so in 8 of 50 others, by 0.47 eV on average (23% of those formation energies) and up to 1.0. A state with fewer than two unpaired electrons had our DFT code's light search for lower electronic states, and its standard one lowered none of 180 such states. In 139 defects, VASP's r²SCAN levels on the same structures differed by 0.02 eV on average (0.8% of the first layer's HSE06 gap). In 73 cases drawn at random, a wider search from another seed found a passivated form over 0.1 eV lower in r²SCAN for 21, by up to 3.44 eV (74% of its binding energy). In 69 cases, VASP's r²SCAN binding energy on the same structures differed by 0.03 eV on average (0.5%).", "notes": ["The lone interstitial: In HSE06's charge +1 it brings the new bonds N14–Ga59 and N74–H286. In HSE06's charge −1 it brings the new bonds Ga46–H286, Ga48–H286 and Ga58–H286.", "With the passivant: In charge +2 it lies 5.6 Å into the GaN from interface 2, the N face, (000-1), of GaN under Al₂O₃."], "conventions": "Edges, levels and orbitals count from each functional's own valence edge of GaN, where that layer comes nearest to the bare defect, though a lone interstitial inside that layer counts from the edge at its own place. A built-in field makes that edge vary with depth, which moves any energy that changes the charge. A binding energy is what it takes to remove the passivant, and a reaction energy is negative where passivation gives energy off. An energy at an edge or at mid-gap has the Fermi level there in GaN, and each defect in its lowest held charge. Atoms keep their numbers in the clean stack, added ones follow those, and z runs across the layers. Each near atom is at its periodic image nearest the defect, so a bond may cross the cell's edge. An IAO charge is an atom's charge in our DFT code's intrinsic atomic orbitals.", "band_edges_eV": {"HSE06": {"GaN": {"valence": 0.0, "conduction": 3.21}, "amorphous Al₂O₃": {"valence": -0.37, "conduction": 5.07}}, "HISS": {"GaN": {"valence": 0.0, "conduction": 4.06}, "amorphous Al₂O₃": {"valence": -0.62, "conduction": 5.89}}, "TASK": {"GaN": {"valence": 0.0, "conduction": 3.11}, "amorphous Al₂O₃": {"valence": -0.21, "conduction": 5.91}}, "r²SCAN": {"GaN": {"valence": 0.0, "conduction": 2.36}, "amorphous Al₂O₃": {"valence": -0.11, "conduction": 4.26}}, "G₀W₀ from HSE06, in the bulk crystal, on HSE06's scale, with no like correction to the defect's levels": {"known_error": "G₀W₀'s edges aren't shown to be better than the hybrids'. It has no vertex terms or vibrations, its gap of Si is 1.41 eV, or 26% over the 1.12 measured at room temperature, and a start from r²SCAN made seven crystals' gaps 6 to 15% narrower.", "GaN": {"valence": -0.8, "conduction": 3.11}}}, "binding_energy_eV": {"against a free H atom": {"with both in charge +2": {"HSE06": -0.08, "HISS": -0.17, "r²SCAN": 0.0}, "with both in charge +1": {"HSE06": 2.62, "HISS": 2.74, "r²SCAN": 2.7}, "at the valence edge": {"HSE06": 2.45, "HISS": 2.81, "r²SCAN": 1.92}, "at mid-gap": {"HSE06": 1.38, "HISS": 1.45, "r²SCAN": 1.64}, "at the conduction edge": {"HSE06": 1.81, "HISS": 1.53, "r²SCAN": 2.16}}, "against interstitial H, as found at one place 5.1 Å into the GaN": {"at the valence edge, where HSE06 gives that the charge +1": {"r²SCAN": -0.6}, "at mid-gap, where HSE06 gives that the charge +1": {"HSE06": -0.08, "r²SCAN": 0.3}, "at the conduction edge, where HSE06 gives that the charge −1": {"HSE06": 1.27, "r²SCAN": 1.78}}}, "reaction_energy_at_mid-gap_eV": {"exchanging atoms with H₂ molecules": {"HSE06": 0.89, "HISS": 0.81, "r²SCAN": 0.7}}, "effect on the gap of GaN": {"bare, it has a deep level in the gap; with the passivant, it has a deep level in the gap": ["HSE06", "HISS", "TASK", "r²SCAN"]}, "lowest_held_charges_as_the_Fermi_level_rises_through_that_gap": {"bare": {"HSE06": ["+2", "0"], "HISS": ["+2", "0"], "TASK": ["+2", "0"], "r²SCAN": ["+2", "0"]}, "passivated": {"HSE06": ["+3", "+1"], "HISS": ["+3", "+1"], "TASK": ["+3", "+1"], "r²SCAN": ["+3", "+1"]}}, "charge_transition_levels_eV": {"bare": {"+2/+1, which are never the lowest together in HSE06": {"HSE06": 2.85, "HISS": 3.32, "TASK": 2.66, "r²SCAN": 2.24}, "+2/0": {"HSE06": 2.62, "HISS": 3.08, "TASK": 2.33, "r²SCAN": 2.04}, "+1/0, which are never the lowest together in HSE06": {"HSE06": 2.4, "HISS": 2.84, "TASK": 1.99, "r²SCAN": 1.83}}, "passivated": {"+3/+2, which are never the lowest together in HSE06": {"HSE06": 2.53, "HISS": 2.98, "TASK": 2.33, "r²SCAN": 1.92}, "+3/+1": {"HSE06": 1.34, "HISS": 1.69, "TASK": 0.89, "r²SCAN": 0.73}, "+2/+1, which are never the lowest together in HSE06": {"HSE06": 0.15, "HISS": 0.41, "TASK": -0.56, "r²SCAN": -0.46}}}, "agreement_of_the_functionals": {"spread_of_the_binding_energy_at_mid-gap": "0.26 eV, or 19% of HSE06's binding energy", "all_give_the_reaction_with_the_elements_one_sign": true}, "bare_at_mid-gap_in_HSE06": [{"charge": "+2", "net_spin_moment_mu_B": 0, "atoms": [{"atom": "F286", "bonds_angstrom": {"Ga82": 2.19}, "iao_charge": -0.44}], "new_bonds_angstrom": {"Ga82–F286": 2.19}, "largest_move_of_a_host_atom_angstrom": {"within 5 Å": 0.31, "beyond": 0.09}, "included_correction_for_periodic_images_eV": 0.43}], "passivated_in_HSE06": [{"charge": "+3", "net_spin_moment_mu_B": 0, "atoms": [{"atom": "F286", "bonds_angstrom": {"Ga79": 2.18}, "iao_charge": -0.44}, {"atom": "H287", "bonds_angstrom": {"N74": 1.005}, "iao_charge": 0.26}, {"atom": "Ga59", "bonds_angstrom": {"N44": 1.883, "N45": 1.893, "N34": 1.913, "N14": 2.137}, "bond_angles_degrees": [94.0, 95.0, 95.2, 117.4, 119.7, 120.9], "iao_charge": 0.87, "iao_charge_in_the_clean_stack": 0.86}, {"atom": "N74", "bonds_angstrom": {"H287": 1.005, "Ga79": 1.894, "Ga89": 1.961, "Ga90": 1.987}, "bond_angles_degrees": [102.7, 105.3, 106.2, 108.1, 113.9, 119.1], "iao_charge": -0.79, "iao_charge_in_the_clean_stack": -0.85}], "new_bonds_angstrom": {"N14–Ga59": 2.14, "N74–H287": 1.0, "Ga79–F286": 2.18, "Al178–O217": 2.23, "Al226–O260": 2.19}, "broken_bonds_angstrom": {"Ga59–N74": 3.01}, "largest_move_of_a_host_atom_angstrom": {"within 5 Å": 0.84, "beyond": 0.25}, "included_correction_for_periodic_images_eV": 0.87}, {"charge": "+2", "net_spin_moment_mu_B": 1, "atoms": [{"atom": "F286", "bonds_angstrom": {"Ga49": 2.005, "Ga78": 2.069, "Ga82": 2.101}, "bond_angles_degrees": [115.8, 119.2, 123.4], "iao_charge": -0.42}, {"atom": "H287", "bonds_angstrom": {"N74": 1.006}, "iao_charge": 0.25}, {"atom": "Ga79", "bonds_angstrom": {"N94": 1.913, "N65": 1.94, "N74": 1.96}, "bond_angles_degrees": [105.1, 109.0, 116.9], "iao_charge": 0.64, "iao_charge_in_the_clean_stack": 0.86}, {"atom": "Ga59", "bonds_angstrom": {"N44": 1.882, "N45": 1.894, "N34": 1.913, "N14": 2.179}, "bond_angles_degrees": [92.9, 93.7, 94.0, 117.9, 119.9, 121.0], "iao_charge": 0.87, "iao_charge_in_the_clean_stack": 0.86}, {"atom": "N74", "bonds_angstrom": {"H287": 1.006, "Ga89": 1.949, "Ga90": 1.953, "Ga79": 1.96}, "bond_angles_degrees": [99.8, 104.4, 109.1, 112.0, 114.7, 115.1], "iao_charge": -0.78, "iao_charge_in_the_clean_stack": -0.85}], "new_bonds_angstrom": {"N14–Ga59": 2.18, "Ga49–F286": 2.0, "N74–H287": 1.01, "Ga78–F286": 2.07, "Ga82–F286": 2.1, "Al178–O217": 2.26}, "broken_bonds_angstrom": {"Ga59–N74": 3.0}, "largest_move_of_a_host_atom_angstrom": {"within 5 Å": 0.81, "beyond": 0.23}, "hirshfeld_spins": {"Ga79": 0.35, "F286": 0.09, "N94": 0.07, "N65": 0.06}, "hyperfine_couplings_MHz": [{"atom": "Ga79", "isotope": "Ga-69", "isotropic": 1909.4, "principal_values": [1817.2, 1819.2, 2091.8]}, {"atom": "F286", "isotope": "F-19", "isotropic": 1479.5, "principal_values": [1386.4, 1388.4, 1663.8]}, {"atom": "Ga82", "isotope": "Ga-69", "isotropic": 51.0, "principal_values": [39.3, 40.7, 72.9]}, {"atom": "N65", "isotope": "N-14", "isotropic": 28.3, "principal_values": [25.1, 25.2, 34.8]}], "localised_orbitals": [{"eV": 1.52, "spin": "up", "filling": 1.0, "share_on_the_near_atoms": 0.71, "largest_shares": {"Ga79": 0.32, "F286": 0.13, "N94": 0.08, "N65": 0.07}}, {"eV": 2.96, "spin": "down", "filling": 0.0, "share_on_the_near_atoms": 0.57, "largest_shares": {"Ga79": 0.18, "F286": 0.1, "Ga82": 0.05, "N65": 0.04}}], "included_correction_for_periodic_images_eV": 0.39}, {"charge": "+1", "net_spin_moment_mu_B": 0, "atoms": [{"atom": "F286", "bonds_angstrom": {"Ga49": 1.924, "Ga82": 1.926}, "bond_angles_degrees": [138.0], "iao_charge": -0.46}, {"atom": "H287", "bonds_angstrom": {"Ga78": 1.64, "Ga79": 1.734}, "bond_angles_degrees": [172.3], "iao_charge": -0.17}], "new_bonds_angstrom": {"Ga49–F286": 1.92, "Ga78–H287": 1.64, "Ga79–H287": 1.73, "Ga82–F286": 1.93}, "largest_move_of_a_host_atom_angstrom": {"within 5 Å": 0.36, "beyond": 0.06}, "included_correction_for_periodic_images_eV": 0.11, "near_atoms_angstrom": {"F286": [0.69, 0.36, -0.6], "H287": [-0.69, -0.36, 0.6], "Ga79": [-1.26, 1.28], "Ga78": [-0.36, -1.97, 0.64], "Ga82": [2.25, 0.59, 0.5], "Ga49": [0.28, 0.0, -2.44], "N74": [-2.92, 0.72, -0.16], "N94": [-1.13, 1.25, 2.52], "N65": [-0.67, 2.97, -0.13], "Ga109": [0.2, -0.05, 3.1], "N73": [-2.05, -2.4, -0.15], "N93": [-0.25, -1.88, 2.57], "N34": [-1.1, 1.26, -2.75], "N33": [-0.22, -1.81, -2.75], "N69": [2.47, 2.34, -0.18], "N68": [3.34, -0.79, -0.2], "Ga89": [-3.33, -1.08, 0.49], "N37": [2.07, 0.51, -2.84], "Ga54": [2.45, 2.3, -2.15]}}], "hydrogen's_vibrations_in_r²SCAN": {"charge": "+1", "harmonic_modes_of_its_H_with_all_other_atoms_held_per_cm": [759, 1016, 1851], "their_zero_point_energy_eV": {"H": 0.225, "D": 0.159}}, "higher_forms_with_the_passivant": {"charge +3": {"r²SCAN": [{"eV_higher": 0.34, "net_spin_moment_mu_B": 0, "new_bonds_angstrom": {"Ga78–F286": 2.2, "Ga82–F286": 2.13, "N97–H287": 1.01, "Ga113–H287": 1.87}, "broken_bonds_angstrom": {"N97–Ga113": 2.8}}, {"eV_higher": 0.38, "net_spin_moment_mu_B": 0, "new_bonds_angstrom": {"N74–H287": 1.03, "Ga82–F286": 2.14}, "broken_bonds_angstrom": {"N74–Ga90": 2.48}}, {"eV_higher": 0.41, "net_spin_moment_mu_B": 0, "new_bonds_angstrom": {"N73–H287": 1.03, "Ga82–F286": 2.16}, "broken_bonds_angstrom": {"N73–Ga88": 2.44}}, {"eV_higher": 0.45, "net_spin_moment_mu_B": 0, "new_bonds_angstrom": {"N33–H287": 1.03, "Ga79–F286": 2.19, "Ga82–F286": 2.16, "Al178–O217": 2.25, "Al226–O260": 2.18}, "broken_bonds_angstrom": {"Ga18–N33": 2.47}}, {"eV_higher": 0.51, "net_spin_moment_mu_B": 0, "new_bonds_angstrom": {"N34–H287": 1.03, "Ga82–F286": 2.19, "Al178–O217": 2.27}}]}, "charge +2": {"HSE06": [{"eV_higher": 0.12, "net_spin_moment_mu_B": 1, "new_bonds_angstrom": {"Ga49–F286": 2.06, "N74–H287": 1.02, "Ga78–F286": 2.05, "Ga79–H287": 1.87, "Ga82–F286": 2.13}, "broken_bonds_angstrom": {"N74–Ga79": 2.74}}], "r²SCAN": [{"eV_higher": 0.04, "net_spin_moment_mu_B": 1, "new_bonds_angstrom": {"N14–Ga59": 2.18, "Ga49–F286": 2.01, "N74–H287": 1.01, "Ga78–F286": 2.08, "Ga79–F286": 2.08, "Al178–O217": 2.23}, "broken_bonds_angstrom": {"Ga59–N74": 3.0}}, {"eV_higher": 0.07, "net_spin_moment_mu_B": 1, "new_bonds_angstrom": {"N14–Ga59": 2.17, "Ga49–F286": 2.01, "N74–H287": 1.01, "Ga79–F286": 2.06, "Ga82–F286": 2.08, "Al178–O217": 2.23}, "broken_bonds_angstrom": {"Ga59–N74": 2.99}}]}, "charge +1": {"r²SCAN": [{"eV_higher": 0.05, "net_spin_moment_mu_B": 0, "new_bonds_angstrom": {"Ga49–F286": 1.94, "Ga78–F286": 1.94, "Ga79–H287": 1.63, "Ga82–H287": 1.73}}, {"eV_higher": 0.15, "net_spin_moment_mu_B": 0, "new_bonds_angstrom": {"Ga49–H287": 1.69, "Ga78–H287": 1.67, "Ga79–F286": 1.9, "Ga82–F286": 1.9}}, {"eV_higher": 1.92, "net_spin_moment_mu_B": 0, "new_bonds_angstrom": {"N14–Ga59": 2.27, "Ga49–F286": 1.9, "N74–H287": 1.01, "Ga78–F286": 1.99, "Ga79–Ga82": 2.68, "Al178–O217": 2.25}, "broken_bonds_angstrom": {"Ga59–N74": 2.96}}, {"eV_higher": 2.15, "net_spin_moment_mu_B": 0, "new_bonds_angstrom": {"Ga49–Ga82": 2.65, "N74–H287": 1.02, "Ga78–F286": 1.94, "Ga79–F286": 1.86, "Ga90–H287": 1.9}}, {"eV_higher": 2.18, "net_spin_moment_mu_B": 0, "new_bonds_angstrom": {"Ga49–Ga82": 2.65, "N73–H287": 1.03, "Ga78–F286": 1.85, "Ga79–F286": 1.94, "Ga88–H287": 1.9}}, {"eV_higher": 2.34, "net_spin_moment_mu_B": 0, "new_bonds_angstrom": {"Ga49–Ga82": 2.65, "Ga78–F286": 1.93, "Ga79–F286": 1.86, "N94–H287": 1.03, "Ga110–H287": 1.9}}, {"eV_higher": 2.4, "net_spin_moment_mu_B": 0, "new_bonds_angstrom": {"Ga49–Ga82": 2.64, "Ga78–F286": 1.87, "Ga79–F286": 1.91, "N93–H287": 1.02, "Ga108–H287": 1.86}, "broken_bonds_angstrom": {"N93–Ga108": 2.5}}]}}, "charges_tried_and_not_held_with_the_passivant": {"HSE06": {"0": "an electron lay in the stack's own empty states, wholly or in part"}, "r²SCAN": {"0": "an electron lay in the stack's own empty states, wholly or in part"}}, "run_times": ["r²SCAN relaxation in our DFT code, 30 runs (285 to 286 atoms): 75 to 786 s each on 16 vCPUs (AMD EPYC, AMD EPYC 9755, AMD EPYC 9R45, Intel Xeon, Intel Xeon 6975P-C).", "search of the defect's forms with the learned potential PET-MAD, 6 runs (285 to 286 atoms): 200 to 578 s each on 16 vCPUs (AMD EPYC, Intel Xeon).", "r²SCAN single point with a search for lower states in our DFT code, 4 runs (285 to 286 atoms): 141 to 457 s each on 16 vCPUs (AMD EPYC, AMD EPYC 9755, Intel Xeon).", "r²SCAN rough single points on the proposed forms in our DFT code, 17 runs (285 to 286 atoms): 109 to 464 s each on 16 vCPUs (AMD EPYC, AMD EPYC 9755, Intel Xeon, Intel Xeon 6975P-C).", "r²SCAN relaxation in our DFT code, 44 runs (285 to 286 atoms): 11 to 38 s each on one H100.", "relaxations with a learned potential, and not DFT, 19 runs (285 to 286 atoms): 4 to 20 s each on one shared H100.", "r²SCAN single point with a search for lower states in our DFT code, 6 runs (285 to 286 atoms): 13 to 26 s each on one H100.", "HSE06 relaxation in our DFT code, 4 runs (285 to 286 atoms): 310 to 690 s each on 16 vCPUs (AMD EPYC, Intel Xeon).", "HSE06 single point with a search for lower states in our DFT code, 4 runs (285 to 286 atoms): 611 to 1,440 s each on 32 vCPUs (AMD EPYC, Intel Xeon).", "HSE06 relaxation in our DFT code, 9 runs (285 to 286 atoms): 16 to 44 s each on one H100.", "HSE06 single point with a search for lower states in our DFT code, 6 runs (285 to 286 atoms): 40 to 83 s each on one H100.", "HISS single point with a search for lower states in our DFT code, 6 runs (285 to 286 atoms): 54 to 99 s each on one H100.", "HISS single point with a search for lower states in our DFT code (285 atoms): 607 s on 32 vCPUs (AMD EPYC).", "TASK single point with a search for lower states in our DFT code, 6 runs (285 to 286 atoms): 15 to 23 s each on one H100.", "TASK single point with a search for lower states in our DFT code (285 atoms): 132 s on 16 vCPUs (AMD EPYC).", "r²SCAN displacements of hydrogen in our DFT code (286 atoms): 370 s on 16 vCPUs (AMD EPYC 9755).", "HSE06 relaxation in our DFT code (286 atoms): 382 s on 32 vCPUs (AMD EPYC)."]}